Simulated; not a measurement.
{"material": "amorphous Y₀.₇Si₀.₃O₁.₆₅ on Ga₂AsSb", "family": "amorphous insulators on silicon, germanium and other cubic channels", "design": {"channel": "Ga2AsSb", "host": "Y", "guest": "Si", "share": 0.3, "nitrogen": 0}, "what": "one cell of amorphous Y₀.₇Si₀.₃O₁.₆₅", "formula": "Y28O66Si12", "method": "Quenched from the melt with the learned potential PET-MAD, which also gave the vibrations, and relaxed with its cell in r²SCAN (our DFT code). The gap with vibrations is from one snapshot, so its difference from the gap at rest is noisy. A gap is at Γ. It passes over one filled level for every 20 anions, and up to as many empty ones that are spread over fewer than ten atoms. The optical permittivity is from r²SCAN in VASP.", "check_against_measurements": {"summary": "This method failed its check, against internal photoemission from one group on 12 channels and photoemission from seven groups on silicon. Between channels, a change in the insulator's conduction edge over the channel's valence edge was 0.68 eV off (root mean square), where 0.5 was allowed and predicting no change gives 0.70. A change of insulator was 0.69 eV off for electrons, against 0.64, and 0.87 for holes, against 0.92. Without silica, both were about twice as far off as predicting no change. Against internal photoemission, the conduction edges of insulators other than silica lay 0.5 eV too low on silicon, on average, and 0.5 eV too high on germanium. Barriers for holes were 0.7 eV too high on average, and Al₂O₃'s and HfO₂'s on silicon 0.9 to 2.3 eV too high. Nine of the alloy channels weren't compared, SiGe among them. The channel's gap, which the barrier for electrons subtracts, is unchecked, as are the density, the permittivity and the bonds.", "properties": {}}, "caveats": ["By our own rule, a cell is partly crystallised if its cations' strongest Bragg peak is over half a perfect crystal's. Glassy ones have 0.15 to 0.4 of it, and some lie between.", "The hybrid's gaps of these glasses can miss those of real films by about 2 eV either way. Silica's is 9.9 eV against a measured 8.9 (Afanas'ev and Stesmans, 2000)."], "quench_ps": 13.8, "partly_crystallised": false, "density_g_cm3": 4.377, "optical_permittivity_zz": 3.344, "gap_ev": {"r2scan": 4.566, "hse06": 5.583, "dielectric_dependent_pbe0": 6.774, "dielectric_dependent_pbe0_with_vibrations": 6.311}, "cations": {"Si": {"anions_around": 4.0, "median_bond_angstrom": 1.628}, "Y": {"anions_around": 6.679, "median_bond_angstrom": 2.311}}, "largest_force_left_ev_angstrom": 0.299, "structure_from_learned_potential": {"lattice_angstrom": [[11.423, 0.0, 0.0], [0.0, 11.423, 0.0], [0.0, 0.0, 11.423]], "sites_fractional": [["O", 0.7347, 0.7096, 0.9798], ["Y", 0.5695, 0.4762, 0.4598], ["O", 0.1711, 0.163, 0.0004], ["O", 0.2871, 0.3174, 0.58], ["Si", 0.1994, 0.0087, 0.3716], ["Si", 0.2277, 0.4166, 0.23], ["Si", 0.6308, 0.4246, 0.7561], ["Y", 0.8392, 0.807, 0.6777], ["Y", 0.6515, 0.8818, 0.9372], ["Y", 0.8944, 0.6258, 0.3854], ["O", 0.2829, 0.3075, 0.8714], ["O", 0.4701, 0.6161, 0.5565], ["O", 0.1367, 0.7823, 0.6532], ["O", 0.6779, 0.4233, 0.6224], ["O", 0.3012, 0.615, 0.819], ["O", 0.9469, 0.07, 0.2065], ["O", 0.4507, 0.8243, 0.8999], ["Y", 0.1453, 0.7802, 0.8449], ["O", 0.9636, 0.7107, 0.7902], ["O", 0.8182, 0.9243, 0.0505], ["O", 0.6931, 0.5327, 0.8301], ["O", 0.9476, 0.9762, 0.6341], ["O", 0.5533, 0.4568, 0.241], ["Y", 0.9588, 0.2204, 0.8036], ["O", 0.6728, 0.093, 0.9398], ["O", 0.6274, 0.2971, 0.8227], ["O", 0.2864, 0.7036, 0.4518], ["O", 0.5082, 0.0585, 0.47], ["O", 0.416, 0.8226, 0.6175], ["O", 0.6771, 0.971, 0.3054], ["O", 0.5099, 0.894, 0.1027], ["O", 0.1205, 0.2026, 0.6969], ["Y", 0.9966, 0.5275, 0.8158], ["Y", 0.2042, 0.7401, 0.2727], ["Y", 0.3789, 0.21, 0.4322], ["Y", 0.0074, 0.4501, 0.0981], ["O", 0.472, 0.1962, 0.9762], ["O", 0.1001, 0.6097, 0.9846], ["O", 0.0731, 0.6659, 0.381], ["Y", 0.9878, 0.2301, 0.3227], ["O", 0.4223, 0.1346, 0.26], ["Y", 0.4778, 0.9634, 0.2835], ["Y", 0.5466, 0.973, 0.6335], ["O", 0.6372, 0.8129, 0.7375], ["O", 0.2155, 0.9613, 0.793], ["O", 0.6641, 0.2275, 0.2052], ["O", 0.9419, 0.5624, 0.5651], ["Y", 0.3167, 0.0979, 0.8752], ["Si", 0.1453, 0.3123, 0.6072], ["O", 0.2873, 0.7709, 0.0677], ["Y", 0.3225, 0.4352, 0.7431], ["Y", 0.4837, 0.6929, 0.7527], ["Si", 0.4127, 0.7369, 0.5019], ["O", 0.2627, 0.0571, 0.4895], ["O", 0.876, 0.5338, 0.9717], ["Y", 0.9198, 0.7355, 0.0845], ["Y", 0.6797, 0.7796, 0.3527], ["O", 0.5021, 0.097, 0.7778], ["Y", 0.1297, 0.0049, 0.1158], ["O", 0.823, 0.9223, 0.8301], ["O", 0.5007, 0.481, 0.7484], ["Y", 0.4796, 0.2748, 0.1567], ["Y", 0.1283, 0.6279, 0.5521], ["O", 0.3129, 0.9812, 0.0233], ["O", 0.0941, 0.9287, 0.424], ["O", 0.2779, 0.9252, 0.2849], ["Y", 0.7977, 0.13, 0.1025], ["Si", 0.7413, 0.5709, 0.9582], ["O", 0.8583, 0.1923, 0.6419], ["O", 0.8151, 0.3222, 0.3925], ["Si", 0.3925, 0.8612, 0.0275], ["O", 0.3323, 0.3486, 0.2899], ["O", 0.9254, 0.0996, 0.9478], ["Y", 0.1416, 0.9696, 0.6202], ["Si", 0.5323, 0.5232, 0.1154], ["Y", 0.7526, 0.4122, 0.2352], ["Si", 0.5733, 0.1739, 0.8798], ["Si", 0.1825, 0.2989, 0.9701], ["Y", 0.866, 0.3835, 0.5718], ["O", 0.5478, 0.2936, 0.4384], ["O", 0.0963, 0.3854, 0.268], ["O", 0.7226, 0.0174, 0.5819], ["O", 0.8909, 0.3862, 0.7602], ["Si", 0.8552, 0.0678, 0.5764], ["O", 0.0263, 0.8915, 0.9615], ["O", 0.1551, 0.1157, 0.2903], ["Y", 0.9231, 0.9212, 0.3273], ["O", 0.4922, 0.7946, 0.399], ["O", 0.8958, 0.5498, 0.2062], ["O", 0.0598, 0.3532, 0.9237], ["O", 0.8794, 0.0888, 0.4364], ["Si", 0.9027, 0.9596, 0.9389], ["O", 0.1368, 0.4472, 0.6738], ["O", 0.8335, 0.769, 0.2473], ["O", 0.4414, 0.4403, 0.0437], ["O", 0.6671, 0.5015, 0.0599], ["Y", 0.3018, 0.5844, 0.0225], ["O", 0.0556, 0.8393, 0.1909], ["O", 0.7054, 0.5748, 0.3806], ["Y", 0.6734, 0.1481, 0.3988], ["O", 0.2155, 0.3829, 0.0823], ["O", 0.0513, 0.3094, 0.5028], ["O", 0.8922, 0.3018, 0.1483], ["O", 0.8221, 0.7938, 0.4787], ["O", 0.4825, 0.6509, 0.1032], ["O", 0.245, 0.5564, 0.2121]]}, "structure_after_r2scan": {"lattice_angstrom": [[11.658, -0.071, 0.177], [-0.071, 11.155, 0.051], [0.177, 0.051, 11.33]], "sites_fractional": [["O", 0.7765, 0.694, 0.9526], ["Y", 0.6028, 0.4939, 0.5187], ["O", 0.1881, 0.1747, 0.9702], ["O", 0.2997, 0.3454, 0.5611], ["Si", 0.2095, 0.0247, 0.3595], ["Si", 0.2257, 0.4204, 0.2391], ["Si", 0.6448, 0.4001, 0.7613], ["Y", 0.8052, 0.7526, 0.6943], ["Y", 0.6416, 0.8567, 0.9571], ["Y", 0.8759, 0.5984, 0.3997], ["O", 0.3025, 0.3827, 0.8805], ["O", 0.4471, 0.6204, 0.5805], ["O", 0.1475, 0.8188, 0.6496], ["O", 0.7073, 0.3761, 0.6347], ["O", 0.2886, 0.635, 0.814], ["O", 0.9345, 0.0543, 0.2169], ["O", 0.3901, 0.8684, 0.8916], ["Y", 0.1334, 0.7864, 0.8339], ["O", 0.9844, 0.682, 0.7473], ["O", 0.8018, 0.906, 0.0531], ["O", 0.7167, 0.5128, 0.8183], ["O", 0.872, 0.8877, 0.5608], ["O", 0.5893, 0.6949, 0.1628], ["Y", 0.0215, 0.1824, 0.8258], ["O", 0.6538, 0.0712, 0.9551], ["O", 0.6327, 0.2838, 0.847], ["O", 0.2735, 0.7036, 0.4661], ["O", 0.5187, 0.0715, 0.4724], ["O", 0.4093, 0.8429, 0.6197], ["O", 0.6763, 0.0214, 0.279], ["O", 0.4902, 0.9073, 0.0933], ["O", 0.1709, 0.2106, 0.6996], ["Y", 0.0019, 0.498, 0.8144], ["Y", 0.1965, 0.7491, 0.2868], ["Y", 0.3974, 0.2323, 0.4314], ["Y", 0.0142, 0.4423, 0.1041], ["O", 0.4554, 0.1926, 0.9775], ["O", 0.0916, 0.6038, 0.9847], ["O", 0.0344, 0.7056, 0.4032], ["Y", 0.9873, 0.2178, 0.3199], ["O", 0.427, 0.1504, 0.2585], ["Y", 0.4865, 0.9768, 0.2854], ["Y", 0.5564, 0.9809, 0.6365], ["O", 0.6225, 0.8251, 0.7542], ["O", 0.1596, 0.9912, 0.8101], ["O", 0.649, 0.2562, 0.1789], ["O", 0.9392, 0.5256, 0.563], ["Y", 0.3182, 0.0648, 0.8762], ["Si", 0.1654, 0.3196, 0.6019], ["O", 0.3084, 0.7499, 0.093], ["Y", 0.3369, 0.47, 0.7097], ["Y", 0.4615, 0.7209, 0.7706], ["Si", 0.3984, 0.7434, 0.5131], ["O", 0.2619, 0.0912, 0.4743], ["O", 0.8772, 0.4854, 0.9711], ["Y", 0.9168, 0.7318, 0.1082], ["Y", 0.6516, 0.7301, 0.3347], ["O", 0.4993, 0.0949, 0.7807], ["Y", 0.0896, 0.0145, 0.0997], ["O", 0.8254, 0.9083, 0.8207], ["O", 0.5234, 0.4589, 0.7265], ["Y", 0.4693, 0.2946, 0.1435], ["Y", 0.0998, 0.6535, 0.5698], ["O", 0.2725, 0.9741, 0.0457], ["O", 0.1033, 0.9505, 0.4262], ["O", 0.294, 0.9249, 0.3016], ["Y", 0.7751, 0.1082, 0.1225], ["Si", 0.7593, 0.5509, 0.9486], ["O", 0.9553, 0.0846, 0.6644], ["O", 0.8249, 0.3268, 0.3909], ["Si", 0.3687, 0.8699, 0.0383], ["O", 0.3377, 0.3685, 0.2943], ["O", 0.9306, 0.0758, 0.9659], ["Y", 0.1371, 0.0076, 0.6153], ["Si", 0.5498, 0.5973, 0.0698], ["Y", 0.7554, 0.4064, 0.2215], ["Si", 0.5652, 0.1598, 0.8916], ["Si", 0.2076, 0.3168, 0.9634], ["Y", 0.8907, 0.3408, 0.5773], ["O", 0.5625, 0.3243, 0.4377], ["O", 0.0981, 0.3754, 0.2743], ["O", 0.7243, 0.0739, 0.6038], ["O", 0.9284, 0.3294, 0.7592], ["Si", 0.856, 0.0316, 0.581], ["O", 0.0028, 0.8589, 0.9649], ["O", 0.1548, 0.1124, 0.2617], ["Y", 0.9363, 0.908, 0.3531], ["O", 0.4854, 0.7938, 0.4072], ["O", 0.9007, 0.5532, 0.2054], ["O", 0.079, 0.3561, 0.9305], ["O", 0.8796, 0.0915, 0.4482], ["Si", 0.8894, 0.9379, 0.9384], ["O", 0.1445, 0.4545, 0.6673], ["O", 0.8272, 0.7672, 0.2853], ["O", 0.4472, 0.5019, 0.0959], ["O", 0.6643, 0.5061, 0.0505], ["Y", 0.2817, 0.5774, 0.0116], ["O", 0.0549, 0.8407, 0.195], ["O", 0.6837, 0.5409, 0.3445], ["Y", 0.6805, 0.1667, 0.4147], ["O", 0.2318, 0.3783, 0.0923], ["O", 0.0686, 0.2877, 0.5084], ["O", 0.8986, 0.2885, 0.1563], ["O", 0.7253, 0.6709, 0.529], ["O", 0.5275, 0.6695, 0.9468], ["O", 0.2171, 0.5631, 0.2151]]}, "run_times": ["r²SCAN and HSE06 on the channel's crystal in our DFT code (8 atoms): 91 s on 16 vCPUs (AMD EPYC).", "melt, quench and vibrations of the glass with PET-MAD, 6 runs (106 atoms): 1,943 to 2,225 s each on 4 vCPUs (AMD EPYC).", "r²SCAN relaxation of the glass in our DFT code, 6 runs (106 atoms): 108 to 1,017 s each on 16 vCPUs (AMD EPYC, Intel Xeon).", "levels of the glass in our DFT code, once with HSE06 and twice with dielectric-dependent PBE0, 6 runs (106 atoms): 289 to 596 s each on 16 vCPUs (AMD EPYC, Intel Xeon).", "melt and quench of the insulator on the channel with PET-MAD, 10 runs (243 atoms): 502 to 1,318 s each on 16 vCPUs (AMD EPYC, Intel Xeon).", "r²SCAN relaxation of the stack in our DFT code, 10 runs (243 atoms): 240 to 669 s each on 16 vCPUs (AMD EPYC, Intel Xeon)."]}